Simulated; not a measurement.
{"formula": "LiYF4", "space_group": "I4_1/a", "property": "relaxed structure and ground state", "method": {"name": "r²SCAN0", "program": "dft", "in_general": "The crystal is relaxed with density functional theory in a plane-wave PAW code, using r²SCAN0, a hybrid of r²SCAN with a quarter of exact exchange, with spin. DFT starts from a learned potential's guess (PET-MAD or PET-OMat) where that lies near the starting structure, and from the starting structure too where the guess goes far. A few collinear magnetic orders are tried wherever a moment survives, and the relaxation keeps the starting symmetry unless such an order lowers it. All this is at 0 K, for perfectly ordered crystals, without zero-point energy, spin–orbit coupling, a Hubbard U or long-range dispersion forces. Here r²SCAN relaxes each crystal first and searches its magnetic orders. r²SCAN0 then relaxes it again on a coarser k-mesh, and its energy is corrected to the usual mesh by the change that r²SCAN shows between the two. In HSE06, where we tested it, that leaves an error of about 2 meV per atom in an insulator, and up to 20 in a metal. Where both functionals give a crystal no moments and a gap of over 0.15 eV, and r²SCAN shows that the coarser mesh displaces its structure, that is corrected in the same way."}, "values": {"volume_Å3_per_atom": 11.73, "density_g_per_cm3": 4.05, "formation_energy_eV_per_atom": -4.163, "band_gap_eV": 11.67, "least_direct_gap_eV": 11.67, "magnetic_order": "none"}, "structure": {"origin_choice": 2, "cell": {"a": 5.135, "c": 10.682}, "sites": [["Li", "4a", 0, 0.25, 0.125], ["Y", "4b", 0, 0.25, 0.625], ["F", "16f", 0.1635, 0.0308, 0.794]], "relaxed_in": "r²SCAN0", "starting_structure": "a measured one from the Crystallography Open Database", "before_relaxation": {"space_group": "I4_1/a", "origin_choice": 2, "cell": {"a": 5.164, "c": 10.741}, "sites": [["Li", "4a", 0, 0.25, 0.125], ["Y", "4b", 0, 0.25, 0.625], ["F", "16f", 0.1645, 0.0317, 0.7937]]}}, "measured": ["Measured at an unlisted temperature: a = 5.164 Å and c = 10.741 Å (Garcia and Ryan, Acta Crystallographica C, 1993; COD 2001129). The relaxed volume is 1.7% smaller. In the measured cell, the relaxed fractional coordinates put every atom within 0.01 Å of its measured place."], "notes_on_the_results": {"notes": ["Relaxed LiYF₄: space group I4_1/a, 12 atoms in the primitive cell, 11.73 Å³ per atom, 4.05 g/cm³", "Neighbours: Li has 4 F at 1.88 Å [LiF₄ tetrahedron, angles 102 to 125°]. Y has 8 F (4 at 2.24 and 4 at 2.29 Å) [YF₈ triangular dodecahedron]. F has 1 Li at 1.88 Å and 2 Y at 2.24 and 2.29 Å. The shortest Li–Y distance is 3.63 Å, Li–Li 3.70 Å and Y–Y 3.70 Å.", "Formation energy: −4.163 eV per atom, from bcc Li (space group Im-3m), hcp Y (space group P6_3/mmc, antiferromagnetic in the lowest state that our search found in r²SCAN0, unlike the real metal) and F₂ molecules.", "Magnetism: no moments.", "r²SCAN had relaxed the crystal to 11.89 Å³ per atom.", "Band gap (r²SCAN0): 11.67 eV, direct, at Γ. On this structure r²SCAN's gap is 9.01 eV, from the zone-boundary point k = (0, 0, 1) to Γ, and its least direct gap is 9.04 eV. Here k is in the reciprocal axes of the conventional cell."]}, "run_times": {"this_calculation": ["r²SCAN single point, 4 runs (12 atoms): from 4 s (3×3×3 k-mesh) to 12 s (75 k-points, spin-polarised) on 4 vCPUs (AMD EPYC), summing to 32 s.", "r²SCAN relaxation (12 atoms, 75 k-points, 4 steps): 10 s on 4 vCPUs (AMD EPYC).", "r²SCAN0 relaxation (12 atoms, 3×3×3 k-mesh, 4 steps): 22 s on 16 vCPUs (AMD EPYC).", "r²SCAN single point with band energies, 2 runs (12 atoms, 75 k-points): 6 s (bands at 80 k-points) and 6 s (bands at 16 k-points) on 4 vCPUs (AMD EPYC).", "r²SCAN0 single point with band energies (12 atoms, 32 k-points, bands at 2 k-points): 20 s on 16 vCPUs (AMD EPYC).", "Together these used 15 vCPU-minutes."]}}